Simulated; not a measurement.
{"formula": "SrCa3Si2", "space_group": "Pmc2_1", "property": "Seebeck coefficient against doping and temperature", "of": {"carriers": "electrons"}, "method": {"name": "Boltzmann equation at a constant relaxation time, on HSE06's bands with spin–orbit coupling, as our own script fitted them to its levels and r²SCAN's", "program": "The DFT code and BoltzTraP2 26.3.1", "known_error": "In our tests on 16 doped crystals with gaps under 1 eV in r²SCAN, it missed 66 measured coefficients by 20 μV/K in the median, and nine in ten by under 70. Our checks add no k-points between the lines that a note describes, so a value can occasionally be off by several times what they show, above all where many bands cross near an edge, as in a supercell."}, "notes": ["Each mass is that of one parabolic band with as many electrons and the same conductivity or Seebeck coefficient. Those are of the electrons alone, and count the undoped crystal's own among them.", "The values without an axis are for grains of all orientations side by side.", "While one sign of carrier conducts, the coefficient depends on how the relaxation time changes with energy, and not on its length. The second set of values has scattering in proportion to the density of states, which in doped crystals missed measurements by more, nearly always falling short, and sometimes had the wrong sign.", "Doping only moves the Fermi level in the static crystal's bands, which is crude at 10²¹ per cm³. Phonon drag and polarons are left out, and whether the crystal can be so doped or so heated isn't calculated."], "caution": "Some of these results are doubtful; see the notes after them.", "structure": {"cell": {"a": 4.876, "b": 9.045, "c": 7.881}, "sites": [["Sr", "2a", 0, 0.0704, 0], ["Ca", "2a", 0, 0.3294, 0.3695], ["Ca", "2b", 0.5, 0.1801, 0.6691], ["Ca", "2b", 0.5, 0.4265, 0.043], ["Si", "2a", 0, 0.357, 0.7565], ["Si", "2b", 0.5, 0.1485, 0.28]], "relaxed_in": "r²SCAN", "starting_structure": "a calculated one from the Alexandria database"}, "values": {"net_doping_per_cm3": [1e+18, 1e+19, 1e+20, 1e+21], "seebeck_coefficient_microvolt_per_K": {"300 K": [-358, -174, -63, -38], "600 K": [-468, -277, -136, -75], "900 K": [-459, -366, -204, -105]}, "seebeck_coefficient_with_scattering_by_density_of_states_microvolt_per_K": {"300 K": [-309, -129, 5, -7], "600 K": [-393, -200, -32, 1], "900 K": [-419, -258, -79, 3]}, "seebeck_coefficient_by_axis_microvolt_per_K": {"a": {"300 K": [-357, -172, -55, -36], "600 K": [-459, -267, -120, -68], "900 K": [-499, -349, -184, -96]}, "b": {"300 K": [-360, -177, -86, -30], "600 K": [-491, -302, -166, -72], "900 K": [-531, -398, -232, -109]}, "c": {"300 K": [-363, -179, -72, -51], "600 K": [-483, -294, -160, -92], "900 K": [-274, -392, -235, -120]}}, "conductivity_over_relaxation_time_1e18_per_ohm_m_s": {"300 K": [0.1, 1.0, 8.3, 41], "600 K": [0.091, 0.89, 7.3, 40], "900 K": [0.094, 0.71, 6.1, 38]}, "conductivity_over_relaxation_time_by_axis_1e18_per_ohm_m_s": {"a": {"300 K": [0.22, 2.1, 16, 62], "600 K": [0.19, 1.8, 14, 61], "900 K": [0.17, 1.4, 11, 58]}, "b": {"300 K": [0.047, 0.46, 4.4, 31], "600 K": [0.044, 0.44, 4.3, 30], "900 K": [0.051, 0.4, 3.8, 28]}, "c": {"300 K": [0.044, 0.44, 3.9, 29], "600 K": [0.041, 0.41, 3.7, 29], "900 K": [0.057, 0.36, 3.4, 27]}}, "undoped_seebeck_coefficient_microvolt_per_K": {"600 K": -294, "900 K": -255}, "undoped_seebeck_coefficient_with_scattering_by_density_of_states_microvolt_per_K": {"600 K": -609, "900 K": -416}, "undoped_seebeck_coefficient_by_axis_microvolt_per_K": {"a": {"600 K": -682, "900 K": -462}, "b": {"600 K": -511, "900 K": -432}, "c": {"600 K": 381, "900 K": 173}}, "undoped_conductivity_over_relaxation_time_1e18_per_ohm_m_s": {"600 K": 0.002, "900 K": 0.051}, "undoped_conductivity_over_relaxation_time_by_axis_1e18_per_ohm_m_s": {"a": {"600 K": 0.0032, "900 K": 0.08}, "b": {"600 K": 0.00086, "900 K": 0.025}, "c": {"600 K": 0.0021, "900 K": 0.049}}, "undoped_carriers_of_each_sign_per_cm3": {"600 K": 1.6e+16, "900 K": 5.2e+17}, "fermi_level_above_the_conduction_band_bottom_eV": {"300 K": [-0.04, 0.03, 0.19, 0.41], "600 K": [-0.15, -0.02, 0.15, 0.4], "900 K": [-0.28, -0.11, 0.1, 0.37]}, "conductivity_mass_in_electron_masses": {"300 K": [0.27, 0.28, 0.34, 0.69], "600 K": [0.31, 0.32, 0.39, 0.71], "900 K": [0.39, 0.4, 0.46, 0.75]}, "seebeck_mass_in_electron_masses": {"300 K": [0.35, 0.35, 0.46, 1.3], "600 K": [0.41, 0.42, 0.57, 1.3], "900 K": [0.56, 0.58, 0.71, 1.3]}, "highest_power_factor_over_relaxation_time_1e10_W_per_m_K2_s": {"300 K": 6.4, "600 K": 22, "900 K": 41}, "doping_at_that_power_factor_per_cm3": {"300 K": 5e+20, "600 K": 1e+21, "900 K": 1e+21}, "seebeck_coefficient_at_that_power_factor_microvolt_per_K": {"300 K": -49, "600 K": -75, "900 K": -107}, "with_a_coefficient_of_at_least_100_microvolt_per_K": {"highest_power_factor_over_relaxation_time_1e10_W_per_m_K2_s": {"300 K": 3.2, "600 K": 20}, "doping_at_that_power_factor_per_cm3": {"300 K": 2e+19, "600 K": 4e+20}, "seebeck_coefficient_at_that_power_factor_microvolt_per_K": {"300 K": -126, "600 K": -101}}, "gap_of_these_bands_eV": 0.81}, "ground_state": {"method": "r²SCAN", "program": "dft", "energy_above_hull_meV_per_atom": 6, "magnetic_order": "none"}, "notes_on_the_results": {"notes": ["The bands are r²SCAN's, corrected by a fit to HSE06's own levels at 38 k-points. Near the edges the fit misses a point that is left out of it by about 7 meV, on average.", "The bands have a gap of 0.81 eV, against a gap of 0.64 eV in r²SCAN with spin–orbit coupling. HSE06 was made self-consistent on a thin k-mesh, which can widen a narrow gap by about 0.05 eV.", "Within 0.3 eV of their bottom, the conduction bands have minima at Γ (one valley), at the zone-boundary point k = (0.5, 0.5, 0) (one valley, 0.18 eV higher), at the zone-boundary point k = (0.5, 0.5, 0) (one valley, 0.28 eV higher) and at a point near k = (0.4, 0, 0) (2 valleys, 0.28 eV higher). Here k is in the reciprocal axes of the conventional cell. Valleys with a barrier of under 15 meV between them count as one. Where two bands cross, the interpolation can make the crossing look like a valley.", "The sums count the calculated bands' states within 1.2 eV of the band edges, with BoltzTraP2's limit on the Fermi function's argument (fd._FD_XMAX) set to 60. For the second set, our script finds the mean squared velocity at each energy in bins of 0.005 meV, on up to eight randomly shifted k-meshes.", "BoltzTraP2 interpolated the bands from 623 k-points that symmetry leaves distinct, and misses further points near the edges by about 1 meV. The crystal's lattice planes lie up to 9.0 Å apart, so each k-point near a band edge was put on a line of 12 across the zone, at right angles to those planes. As a check, the sums were repeated with lines of half as many, and with a Fourier series that is smoother from one line to the next, each time with other random shifts. That changes the given tables of Seebeck coefficients and conductivities by 4% or less, with a coefficient's size taken as at least 86 μV/K and at most 500.", "The undoped crystal's own electrons and holes change the coefficient by 10 μV/K or more up to 10¹⁸ per cm³ at 900 K, and the second set's often at heavier doping and lower temperature too. Those values hang on the gap, and on giving electrons and holes the same relaxation time.", "The undoped values hang on the gap, and the coefficient above all on the assumption that electrons and holes have the same relaxation time. At 600 K they hold only for a perfect crystal, since a real one's defects can outnumber so few carriers. At 300 K so few carriers cross the gap that they aren't given.", "The highest power factor is sought among the dopings of 10¹⁷ to 10²¹ per cm³ that give the coefficient the carriers' own sign, and leave the Fermi level within 0.5 eV of the gap. At 600 K it is still rising at one of those limits. At 300 and 600 K its coefficient is under 100 μV/K in size, so the carriers' own conduction of heat would leave a poor thermoelectric.", "The remaining notes are on the crystal's structure and ground state.", "At its size, the gap in r²SCAN is typically 20 to 40% too narrow, by our tests, and can be under half the real one."]}, "run_times": {"this_property": ["r²SCAN+SOC single point with band energies, 8 runs (12 atoms, 48 k-points): from 17 s (bands at 2 k-points) to 61 s (bands at 98 k-points) on 16 vCPUs, summing to 4.1 min.", "Gaussian-process model of a hybrid's correction to the bands, 3 runs: 1 to 3 s each on 4 vCPUs (AMD EPYC), summing to 6 s.", "HSE06+SOC single point with band energies, 2 runs (12 atoms, 18 k-points, light settings): 2.5 min (bands at 12 k-points) and 3.4 min (bands at 18 k-points) on 16 vCPUs (AMD EPYC).", "r²SCAN+SOC single point with band energies, 3 runs (12 atoms, 48 k-points, bands at 132 k-points): 67 s to 5.0 min each on 16 vCPUs (Intel Xeon), summing to 7.8 min.", "BoltzTraP2, band interpolation and Boltzmann transport, 3 runs (12 atoms, 30 bands): from 32 s to 67 s (both of those: 623 irreducible k-points) on 4 vCPUs (Intel Xeon), summing to 2.6 min.", "BoltzTraP2, band interpolation and search for valleys (12 atoms, 30 bands, 233 irreducible k-points): 11 s on 4 vCPUs (Intel Xeon).", "Together these used 4.9 vCPU-hours."]}}